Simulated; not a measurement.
{"what": "Modifying a surface, as before an etch: added Cl, on a rearranged form of bare β-Si₃N₄(0001)", "coverage": "8 Cl atoms in the cell, which is 5.3 per nm², or 8/3 for each (1×1) cell of the unreconstructed face", "series": "The coverage changes, through 4, 6, 8, 14 and 18 in the cell.", "method": "Plane-wave PAW DFT in our DFT code, with a smooth cutoff centred on 570 eV, a Γ-centred 2×2 mesh, a dipole correction, and Gaussian smearing of 0.02 eV, extrapolated to zero. Slabs and gases were relaxed in r²SCAN+rVV10. RPBE, rev-vdW-DF2 and HSE06 are single points on the r²SCAN+rVV10 structures and lattice, and of those only rev-vdW-DF2 has dispersion. The cell keeps the untreated lattice, so a modified layer can be strained. Energies have no zero-point, thermal or spin–orbit terms, and none is a barrier. Each slab's energy had a search for lower electronic states, spin-polarised ones included (a lighter one in HSE06). Each gas is the lowest of a few shapes, in each functional's own lowest spin, which needn't be the measured ground state.", "starting_surface": "H₁₈N₆₀Si₄₅, over 149.9 Å². The slab was cut from the bulk crystal, with five atomic planes. Its lowest layers are held at the bulk's places, and their cut bonds are capped with H. Its top was annealed with the learned potential PET-MAD-S 1.6, and r²SCAN+rVV10 then chose among several forms. This is the cleaved face, whose threefold Si and twofold N atoms have states in the gap. The crystal's own narrow channels run straight through the slab, to its held back. All that, and any count in its name, describes the surface as it was first made. A further search with nothing added, on learned potentials and then in DFT, found a rearranged form, which is the start here. Its energy against the first, in eV a cell, is -1.51 in r²SCAN+rVV10, -1.93 in RPBE and -1.71 in rev-vdW-DF2. Back bonds broken: 3 Si–N. New ones: 9 Si–N. Pairs of tetrahedra that share an edge, which may be unusually reactive: 9, against 0 at first. Atoms other than H, N, O, S and halogens that lie over 1.2 Å from the first places that they best match: 3 Si (up to 2.2 Å). A real surface needn't have this form.", "search": "Basin hopping with short anneals, on the learned potentials PET-MAD-XS and PET-MAD-S (1.6), which have no spin, tried 8,596 structures, with the added atoms on the surface, in its bonds and beneath it. From the lowest, 200 more were tried on another learned potential. In at least one round the lowest there didn't count, as part of its layer had come off or stood too high. The lowest from a search that began on the surface as it was first made was a start and a candidate too. The lowest structures at a neighbouring coverage (after a further search) were also tried here, first on a learned potential. The surface's own atoms could move, but none was added or lost. A structure didn't count if a molecule had come off, if two like added atoms had bonded, if one lay among the held atoms, or if it stood over 6 Å above the starting top. DFT calculated 22 of them and relaxed 10, with PET-MAD-S choosing the optimiser's steps. DFT ranked them without spin, apart from the few that had a search for lower states, and then tried 8 of the others again with spin. The lowest in this cell needn't be the real surface's form, nor one that it can reach.", "known_errors": "This surface's values haven't been checked against measurements. On elemental metals, r²SCAN+rVV10 overbound 14 measured adatoms by a mean 12% of their bonds (0.41 eV), and RPBE erred by 5%. Against nine measured enthalpies of reactions among main-group gases, the bare electronic energies were off by a mean 2% (0.16 eV) in r²SCAN+rVV10, 8% in RPBE, 5% in rev-vdW-DF2 and 2% in HSE06. Against four of tungsten's fluorides, which also lack spin–orbit coupling, r²SCAN+rVV10 overbound by a mean 7% (0.9 eV). Removal energies haven't been checked against measurements, and aren't etch rates. They can jump by several eV between coverages, with how well the hole heals. Of about 1,600 whose remaining atoms another calculation also reached, a fifth were over 10% lower with the rest in its lowest known form. RPBE's removal energies can be far below the others'. In one test each on Si, TiN and HfO₂, relaxing the slabs in RPBE at its own volume raised them by 1, 5 and 19% (up to 0.65 eV), which closed under a fifth of that difference. A second search, twice as hard and from another seed, ended over 0.05 eV a cell above or below the first in 3 of 78 plain overlayers, and in 33 of 76 rebuilt layers. Those 33 differed by a median 3% of the mean reaction energy (0.04 eV), and four by over 10%. On the same structures and one k-point, VASP differed from our DFT code by a mean 0.7% in both 173 reaction energies (0.01 eV) and 100 removal energies (0.03 eV). Lower structures can still have been missed. A rebuilt layer's shift of levels depends on the structure that its search ended in, which all the methods share. In 76 such layers a second search moved it by a mean 22% (0.24 eV) in r²SCAN+rVV10, and by up to 2 eV, with a change of sign. It moved 78 plain overlayers' shifts by a mean 4%, and seven of those by 0.05 to 0.5 eV.", "lowest_structure_in_r²SCAN+rVV10": "Back bonds broken in the cell: 13. Added atoms that lie beneath a neighbour: 0. Atoms other than H, N, O, S and halogens that lie over 1.2 Å from the starting places that they best match: 5 Si (up to 2.8 Å). New bonds among the surface's own atoms: 8 Si–N and 1 N–N. These changes count from the rearranged start. Of the back bonds of the surface as it was first made it breaks fewer (4), so some may only undo that rearrangement. At least one group is held only by a long bond or hydrogen bond, which the counts of bonds, here and in the removals, can leave out. Formed, and still on the surface: 1 N₂.", "reaction_energies_eV (negative is downhill)": [{"reaction": "1/2 Cl₂(g) → Cl(surface)", "mean_from_the_starting_surface": {"r²SCAN+rVV10": -2.43, "RPBE": -1.81, "rev-vdW-DF2": -2.18, "HSE06": -2.14}, "methods_on_its_sign": "they agree", "mean_from_6_to_8_in_the_cell": {"r²SCAN+rVV10": -2.17, "RPBE": -1.46, "rev-vdW-DF2": -1.82, "HSE06": -1.82}}, {"reaction": "Cl(g) → Cl(surface)", "mean_from_the_starting_surface": {"r²SCAN+rVV10": -3.74, "RPBE": -3.1, "rev-vdW-DF2": -3.59, "HSE06": -3.44}, "methods_on_its_sign": "they agree"}, {"reaction": "HCl(g) → Cl(surface) + 1/2 H₂(g)", "mean_from_the_starting_surface": {"r²SCAN+rVV10": -1.47, "RPBE": -0.9, "rev-vdW-DF2": -1.32, "HSE06": -1.16}, "methods_on_its_sign": "they agree"}], "taking_off_an_atom": {"about": "The energy to take one atom of the surface into the gas, alone or with ligands from within 5 Å. PET-MAD-S ranked up to 12 unlike atoms that have enough within that reach, mostly with only their own and the nearest others, and DFT relaxed what the easiest of those left behind. That had no further search, so each value is an upper bound on its reaction's energy in this cell. A lone atom was taken from a modified site. Bonds and moves are net changes, since a like atom can drop into the hole. Only these products were tried.", "from_this_surface": [{"leaves_as": "SiCl₄(g)", "its_unpaired_electrons_in_r²SCAN+rVV10": 0, "energy_eV": {"r²SCAN+rVV10": 8.85, "RPBE": 5.49, "rev-vdW-DF2": 7.91, "HSE06": 7.82}, "methods_on_the_sign": "they agree", "bonds_cut": {"Si–N": 4, "Si–Cl": 4}, "net_bonds_gained_by_the_rest": {"Si–N": 3}, "its_ligands": "It had none of its 4 ligands, and took 4 from other atoms.", "atoms_tried": 11, "largest_move_of_the_rest_Å": 4.07, "with_the_rest_in_its_lowest_known_form": {"about": "Another calculation reached a lower structure of the remaining atoms, by taking SiCl₄ off the surface with added Cl (8 in the cell), in another structure of that surface. Getting there from this one may take several hops, which weren't calculated.", "energy_eV": {"r²SCAN+rVV10": 8.52, "RPBE": 5.67, "rev-vdW-DF2": 7.73, "HSE06": 7.51}}}]}, "the_modified_layer": {"about": "All in r²SCAN+rVV10, as means over each group. For the surface's own atoms, two numbers are the values before and after the modification. Bonds are judged by distance. A back bond joins two of the starting surface's atoms, other than H and terminal groups, and counts as broken once it's 25% longer, its N is within 1.2 Å of another, or another atom has gone into it. ICOHP (more negative for a stronger covalent bond, and not a bond energy) and the bond order ICOBI come from our DFT code's own, still provisional projection, and compare only between bonds of the same elements. Bader's charges are left out where their basins are in doubt. Löwdin's depend on the projection, and show only trends.", "added_atoms": [{"atoms": "8 Cl, bonded to 1 Si", "height_over_those_Å": 1.69, "Bader_charge_e": -0.78, "Löwdin_charge_e": -0.2, "Cl–Si": {"length_Å": 2.037, "range_Å": [2.01, 2.07], "ICOHP_eV": -7.95, "ICOBI": 0.89}}], "lowest_and_highest_added_atom_over_the_starting_top_Å": [-0.01, 1.28], "mean_distance_to_the_nearest_like_added_atom_Å": {"Cl": 3.64}, "the_surface's_atoms": [{"atoms": "8 Si, bonded to 1 Cl of the added atoms", "rise_Å": 0.19, "Bader_charge_e": [3.1, 3.16], "change_of_Löwdin_charge_e": -0.09, "back_bonds_an_atom": {"before": 3.6, "kept": 2.6, "broken": 1.0, "new": {"N": 0.5}}, "kept_back_bonds": {"to": "N", "length_Å": [1.724, 1.733], "ICOHP_eV": [-8.51, -7.84], "ICOBI": [0.905, 0.77]}}], "broken_back_bonds_in_the_cell": 13, "the_cell's_net_and_summed_absolute_moments_μB": {"after": [-2.0, 2.0]}}, "levels_eV": {"about": "The edges are the highest filled and lowest empty levels on the mesh, from the vacuum over the top face. The whole slab's are often states of its untreated back, so the upper half's take only levels with a third or more of their weight above about the starting slab's middle, and can jump by 1 eV or more as a level crosses that share. They are a thin slab's, which may be surface states, and aren't the bulk's ionisation energy or electron affinity.", "edges": {"r²SCAN+rVV10": {"before": {"whole_slab": [-6.38, -3.11], "upper_half": [-6.38, -3.11]}, "after": {"whole_slab": [-6.71, -5.7], "upper_half": [-6.71, -5.7]}}, "HSE06": {"before": {"whole_slab": [-6.97, -2.82], "upper_half": [-6.97, -2.82]}, "after": {"whole_slab": [-7.3, -5.31], "upper_half": [-7.3, -5.31]}}}, "rise_of_the_vacuum_level_over_the_held_atoms'_potential": {"r²SCAN+rVV10": 0.44, "RPBE": 0.47, "rev-vdW-DF2": 0.41, "HSE06": 0.44}}, "other_structures": {"others_that_r²SCAN+rVV10_relaxed_to_within_0.01_to_0.2_eV_a_cell": 1, "some_with_other_sites_or_bonds (which needn't be the next lowest)": [{"r²SCAN+rVV10_energy_above_this_one_eV_a_cell": 0.41, "added_atoms": "8 Cl bonded to 1 Si. Broken bonds of the surface's own: 13. New ones: 8."}, {"r²SCAN+rVV10_energy_above_this_one_eV_a_cell": 0.45, "added_atoms": "8 Cl bonded to 1 Si. Broken bonds of the surface's own: 13. New ones: 10."}]}, "structure": {"about": "Relaxed in r²SCAN+rVV10, in Cartesian Å, and without its 60 deepest atoms.", "cell": [[13.158, 0.0, 0.0], [-6.579, 11.395, 0.0], [0.0, 0.0, 27.0]], "added": ["Cl 1.96 8.95 10.77", "Cl 6.25 8.85 10.76", "Cl -1.66 8.66 10.71", "Cl -0.13 5.44 10.69", "Cl 6.30 1.39 10.69", "Cl 4.97 4.87 10.68", "Cl 11.37 1.21 10.64", "Cl -4.43 10.83 9.48"], "others": ["N 8.67 3.29 10.28", "N 2.26 4.14 9.27", "N -4.31 7.93 9.27", "N 8.81 0.29 9.21", "N 8.83 3.12 9.21", "Si 1.12 5.39 9.10", "Si -2.61 7.96 9.09", "Si 7.19 8.23 9.08", "Si 3.98 4.15 9.08", "Si 10.50 0.31 9.02", "Si 7.17 0.57 9.02", "N 2.23 6.66 8.99", "Si 2.07 9.91 8.95", "N 4.04 10.05 8.80", "N -2.62 6.26 8.77", "N 3.93 2.46 8.77", "N 0.21 10.34 8.74", "N 0.37 2.37 8.72", "N 6.93 6.55 8.69", "Si 2.09 2.55 8.64", "Si 8.72 6.35 8.57", "N -2.07 3.77 7.73", "N 6.70 9.11 7.65", "N 6.69 1.55 7.64", "N 0.15 5.35 7.64", "Si -1.59 5.45 7.63", "N 4.47 7.58 7.62", "N 4.57 4.86 7.60", "N -2.04 8.66 7.60", "N 4.44 0.00 7.60", "Si 4.93 9.26 7.60", "Si -0.95 2.41 7.60", "Si 5.60 6.28 7.59", "Si -1.00 10.08 7.58", "Si 4.92 1.66 7.58", "N 11.07 1.09 7.56", "Si 2.76 7.38 7.54", "Si -3.85 11.22 7.53", "N 2.03 8.91 7.49", "N 8.62 5.07 7.41", "Si 9.44 3.62 7.38", "N 2.03 1.37 7.36", "N 8.78 7.59 6.29", "N 2.20 3.85 6.24", "N 8.76 0.01 6.21", "Si 7.68 9.00 6.19", "Si 7.67 1.37 6.17", "Si -2.62 7.83 6.15", "Si 1.12 5.24 6.15", "Si 3.95 4.06 6.15", "Si 10.50 0.23 6.13", "N -4.38 10.35 6.13", "Si 1.52 9.79 6.11", "N 8.80 2.72 6.10", "N -1.97 6.22 6.09", "N 2.22 6.56 6.09", "N 4.61 10.04 6.07", "N 4.60 2.45 6.06", "Si 8.08 6.00 6.05", "N -0.19 10.01 6.05", "N -0.19 2.45 6.04", "N 6.39 6.20 6.04", "Si 1.52 2.25 6.02"]}, "run_times": ["r²SCAN+rVV10 relaxation of the starting surface in our DFT code, with other functionals' single points, 2 runs (123 atoms): 472 to 1,099 s each on 16 vCPUs (AMD EPYC, Intel Xeon).", "r²SCAN+rVV10 relaxations of a gas in our DFT code, with other functionals' single points, 5 runs (1 to 5 atoms): 29 to 291 s each on 8 vCPUs (AMD EPYC).", "relaxations with the treatment undone, on the learned potential PET-MAD-S (1.6): 60 s on 16 vCPUs (Intel Xeon).", "HSE06 single points in our DFT code, from r²SCAN+rVV10's states, 2 runs (123 to 126 atoms): 32 to 76 s each on one H100.", "basin hopping on the learned potentials PET-MAD-XS and PET-MAD-S (1.6), 4 runs (131 atoms): 2,034 to 3,157 s each on 16 vCPUs (AMD EPYC, Intel Xeon).", "random changes to structures, with no calculation: 12 s on 4 vCPUs (AMD EPYC).", "relaxations with a learned potential, and not DFT, 2 runs (131 atoms): 4 to 24 s each on one shared H100.", "r²SCAN+rVV10 relaxations of a coverage's candidates in our DFT code, with other functionals' single points, 3 runs (131 atoms): 1,593 to 4,677 s each on 16 vCPUs (AMD EPYC, Intel Xeon, Intel Xeon 6975P-C).", "r²SCAN+rVV10 relaxations of the surfaces that products leave behind, in our DFT code, with other functionals' single points (126 atoms): 2,856 s on 16 vCPUs (Intel Xeon)."]}